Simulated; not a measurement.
{"formula": "Ni4Pt3", "space_group": "R3", "property": "electric field gradients and quadrupole couplings", "method": {"name": "r²SCAN", "program": "our DFT code", "known_error": "These runs use our DFT code's usual PAW data, as the ground state did."}, "notes": ["The gradients are for atoms at rest. Vzz is the tensor's principal value of largest size. A coupling is the size of eQVzz/h, for the isotope's tabulated quadrupole moment Q (Stone, IAEA, INDC(NDS)-0833, 2021). A site's number counts its element's sites in the structure's order.", "Spin–orbit coupling is left out, which can move the gradients at and beside Pt. In our tests it moved some heavy elements' by next to nothing, and Bi's in Bi₂Se₃ by over half.", "We haven't compared a gradient at Pt with measurement, so the known error doesn't cover it.", "The gradients are those of the magnetic state, whose order, uneven filling of the orbitals or slight distortion can give a site a gradient or an asymmetry that the structure's symmetry forbids. Where it makes a site's atoms differ, the largest is given. An NQR line leaves out the hyperfine field of that order, which would split it.", "The remaining notes are on the crystal's structure and ground state.", "r²SCAN can give a metal moments that are too large, or that the real one lacks, and can choose the wrong order."], "caution": "Some of these results are doubtful; see the notes after them.", "values": {"sites": {"Ni1": {"Vzz_1e21_V_per_m2": 1.5, "asymmetry": 0.0, "isotope": "61Ni", "quadrupole_coupling_size_MHz": 5.87, "highest_NQR_line_MHz": 2.93}, "Ni2": {"Vzz_1e21_V_per_m2": 1.0, "asymmetry": 0.34, "isotope": "61Ni", "quadrupole_coupling_size_MHz": 3.91, "highest_NQR_line_MHz": 1.99}, "Pt": {"Vzz_1e21_V_per_m2": 3.9, "asymmetry": 0.47, "Vzz_axis": "at 66° to its shortest bond (to Ni)"}}}, "structure": {"cell": {"a": 6.931, "c": 6.494}, "sites": [["Ni", "3a", 0, 0, 0], ["Ni", "9b", 0.0463, 0.2328, 0.6748], ["Pt", "9b", 0.1426, 0.7227, 0.0058]], "relaxed_in": "r²SCAN", "starting_structure": "a calculated one from the Alexandria database"}, "ground_state": {"method": "r²SCAN", "program": "our DFT code", "energy_above_hull_meV_per_atom": 49, "magnetic_order": "ferromagnetic"}, "notes_on_the_results": {"notes": ["By Löwdin's projections in our DFT code, Pt's d orbitals hold 9.02 electrons, and dxy + dx²−y² − (dxz + dyz)/2 − dz² is −0.03, with z along the axis of Vzz. These counts move charge from anions to cations, so they compare only between sites with like neighbours, and to about 0.03 electron. A positive imbalance makes Vzz more positive, but uneven p orbitals, which aren't counted, often outweigh it.", "The gradient at Pt is what is left of large parts that cancel.", "The gradient at Ni1 and Ni2 is less sure than the known error says. In our repeats of gradients over 0.3 × 10²¹ V/m² that passed our other checks, our DFT code's and VASP's sizes differed by over a quarter at 17 of 48 sites of Ni, against 4% of the sites of most other elements.", "At Ni1 and Ni2, a coarser mesh of k-points may change the gradient by up to a quarter, or by 0.04 × 10²¹ V/m² where it is small.", "The remaining notes are on the crystal's structure and ground state.", "Another structure of this formula, one from Alexandria in space group Immm, lies 43 meV per atom below the crystal."]}, "run_times": {"this_property": ["Our DFT code, r²SCAN single point with electric field gradients (7 atoms, 4,320 k-points, spin-polarised): 5.8 min on 16 vCPUs (Intel Xeon).", "Our DFT code, r²SCAN single point with electric field gradients on a coarser k-mesh as a check (7 atoms, 2,200 k-points, spin-polarised): 2.8 min on 16 vCPUs (Intel Xeon).", "Our DFT code, r²SCAN single point (7 atoms, 1,152 k-points, spin-polarised): 1.9 min on 16 vCPUs (AMD EPYC).", "Together these used 2.8 vCPU-hours."]}}